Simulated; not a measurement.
{"formula": "Sc2TaRu3", "space_group": "Cmmm", "property": "surface energy and work function", "of": {"face": "(1 1 0)", "terminations": ["half a plane of Sc, with Ru at 0.72 Å and Sc at 1.44 Å beneath it as cut", "half a plane of Sc, with Ru at 0.74 Å and Ta at 1.42 Å beneath it as cut"]}, "method": {"name": "r²SCAN on a slab", "program": "dft", "known_error": "In our r²SCAN tests, work functions were 0.2 eV too low on average and up to 0.7 (37 faces of 16 crystals), and five elements' mean surface energies within 21% of measurement; compounds' are untested."}, "notes": ["The surface stress is rough: in our test on one face of a metal, it went from 0.8 to 1.9 N/m with the mesh and the thickness.", "The cut leaves half of one plane on each side, and a face that ends in a whole plane can have very different values.", "The slab's two sides differ, so its energy and stress are their means, and any pair of numbers is in the order of the terminations.", "The slab is bare and stoichiometric. A learned potential (PET-OMat) chose its cut and starting positions, from which r²SCAN relaxed it, with its middle held. A reconstruction may have been missed, and no other thickness was tried.", "The values leave out spin–orbit coupling."], "caution": "The crystal's structure or ground state is in some doubt; see the notes after the results.", "values": {"mean_surface_energy_J_per_m2": 2.59, "work_function_eV": [3.52, 3.69], "mean_tensile_surface_stress_averaged_over_directions_N_per_m": 1.3, "outer_atoms_move_out_from_slab_middle_A": [{"Sc": -0.14}, {"Sc": -0.06}]}, "structure": {"cell": {"a": 4.519, "b": 13.48, "c": 3.165}, "sites": [["Sc", "4i", 0, 0.3323, 0], ["Ta", "2a", 0, 0, 0], ["Ru", "2c", 0.5, 0, 0.5], ["Ru", "4j", 0, 0.1588, 0.5]], "relaxed_in": "r²SCAN", "starting_structure": "a calculated one from the Alexandria database", "slab": {"atoms": 48, "thickness_A": 17.1, "surface_cell": {"a": 3.16, "b": 14.22, "gamma": 90.0}}}, "ground_state": {"method": "r²SCAN", "program": "dft", "energy_above_hull_meV_per_atom": 6, "magnetic_order": "none"}, "notes_on_the_results": {"notes": ["The cut breaks 26.7 Sc–Ru (2.76 to 2.82 Å), 8.9 Ru–Ru (3.11 Å), 8.9 Sc–Ta (3.20 Å), 8.9 Ta–Ru (2.76 Å) and 4.4 Sc–Sc (3.17 Å) bonds per nm², for the two new faces together.", "Another cut of this face gives 2.58 J/m², as the mean of its two sides.", "Another cut of this face gives 2.61 J/m².", "The remaining notes are on the crystal's structure and ground state.", "The crystal lies 6 meV per atom above another structure of this formula, one built by analogy with a form of Sc₂VRu₃, in space group Cmmm too but with its atoms arranged differently."]}, "run_times": {"this_property": ["The learned potential PET-OMat, first guess at the structure, which DFT may not use (6 atoms): 9 s on 4 vCPUs (Intel Xeon).", "The learned potential PET-OMat, screening and relaxations of candidate slabs, 3 runs (at most 112 atoms): from 41 s (1 face) to 79 s (13 faces) on 16 vCPUs, summing to 3.3 min.", "r²SCAN relaxation in a fixed cell, 6 runs (cell with vacuum): from 11 s (12 atoms, 96 k-points, 4 steps) to 2.4 min (48 atoms, 36 k-points, 6 steps) on 16 vCPUs, summing to 9.7 min.", "r²SCAN single point (12 atoms, 216 k-points, cell with vacuum): 48 s on 4 vCPUs (Intel Xeon).", "r²SCAN single point, 10 runs: from 10 s (6 atoms, 2,160 k-points) to 2.8 min (48 atoms, 72 k-points, cell with vacuum) on 16 vCPUs, summing to 10 min.", "Together these used 6.2 vCPU-hours.", "These runs were for 6 cuts of its faces together."]}}